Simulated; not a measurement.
{"formula": "Ba2CuGa7", "space_group": "P4mm", "property": "relaxed structure and formation energy", "method": {"name": "r²SCAN", "program": "dft", "known_error": "On alloys and other crystals with few anions or none in our tests, it missed measured formation enthalpies by 0.05 eV per atom and volumes by 1.5% on average. Its competing phases and elements may have used one too. Put on one zero, their energies agreed within 0.13 meV per atom in nine of ten, but about one magnetic run in fifty ended in another state."}, "notes": ["A learned potential took the relaxation's first steps, and DFT finished it. No distortion of lower symmetry was looked for, except any that an order of spins or orbitals brings, so the crystal may be unstable against one.", "The hull is built from a list of measured and predicted phases of these elements, in the same method. Most of those were relaxed by a learned potential and then loosely by DFT, which in a few left the potential's cell as it was.", "In our tests the cohesive energies of 22 transition metals missed by 0.4 eV per atom on average, and a compound carries its elements' errors in proportion.", "The states at the Fermi level are averaged over about 0.1 eV.", "A label such as Ba1 counts that element's sites, in the structure's order.", "The formation energy is relative to bcc Ba, fcc Cu and α-Ga."], "structure": {"cell": {"a": 4.469, "c": 10.907}, "sites": [["Ba", "1a", 0, 0, 0], ["Ba", "1b", 0.5, 0.5, 0.4984], ["Cu", "1a", 0, 0, 0.3683], ["Ga", "1a", 0, 0, 0.6068], ["Ga", "1b", 0.5, 0.5, 0.1197], ["Ga", "1b", 0.5, 0.5, 0.8771], ["Ga", "2c", 0.5, 0, 0.2565], ["Ga", "2c", 0.5, 0, 0.7462]], "relaxed_in": "r²SCAN", "before_relaxation": {"source": "a calculated one, made by putting other elements into a structure from the Materials Project or the Crystallography Open Database and relaxing it with the learned potential PET-OMat", "space_group": "P4mm", "cell": {"a": 4.529, "c": 11.037}, "sites": [["Ba", "1a", 0, 0, 0], ["Ba", "1b", 0.5, 0.5, 0.495], ["Cu", "1a", 0, 0, 0.367], ["Ga", "1a", 0, 0, 0.6035], ["Ga", "1b", 0.5, 0.5, 0.1184], ["Ga", "1b", 0.5, 0.5, 0.8758], ["Ga", "2c", 0.5, 0, 0.2552], ["Ga", "2c", 0.5, 0, 0.7435]]}}, "values": {"formation_energy_eV_per_atom": -0.448, "energy_above_hull_meV_per_atom": 23, "cohesive_energy_eV_per_atom": 3.23, "band_gap_eV": 0.0, "states_at_fermi_level_per_eV_per_atom": 0.3, "unenhanced_sommerfeld_coefficient_mJ_per_K2_per_mol_of_atoms": 0.71, "density_g_per_cm3": 6.3, "volume_Å3_per_atom": 21.78, "magnetic_order": "none", "dimensions_of_bonding": 3, "is_polar": true, "nearest_neighbours_Å": {"Cu–Ga": 2.55, "Ga–Ga": 2.65, "Ba–Ga": 3.37}, "neighbours": {"Ba1": "16 Ga at 3.42 to 3.58 Å", "Ba2": "12 Ga (4 at 3.37, 4 at 3.46 and 4 at 3.51 Å) and 4 Cu at 3.46 Å", "Cu": "5 Ga (4 at 2.55 and 1 at 2.60 Å) and 4 Ba at 3.46 Å", "Ga1": "1 Cu at 2.60 Å, 4 Ga at 2.70 Å and 4 Ba at 3.37 Å", "Ga2": "5 Ga (1 at 2.65 and 4 at 2.69 Å) and 4 Ba at 3.42 Å", "Ga3": "5 Ga at 2.65 Å and 4 Ba at 3.43 Å", "Ga4": "2 Cu at 2.55 Å, 6 Ga (2 at 2.69 and 4 at 3.16 Å) and 4 Ba (2 at 3.46 and 2 at 3.58 Å)", "Ga5": "8 Ga (2 at 2.65, 2 at 2.70 and 4 at 3.16 Å) and 4 Ba (2 at 3.51 and 2 at 3.56 Å) [distorted cuboctahedron]"}, "lowest_mixture_of_other_formulas": [{"formula": "BaGa4", "space_group": "I4/mmm", "share_of_atoms": 0.625, "formation_energy_eV_per_atom": -0.509, "structure_is_from": "the Materials Project"}, {"formula": "BaCu2Ga3", "space_group": "Cmcm", "share_of_atoms": 0.3, "formation_energy_eV_per_atom": -0.367, "structure_is_from": "OQMD"}, {"formula": "BaGa2", "space_group": "P6/mmm", "share_of_atoms": 0.075, "formation_energy_eV_per_atom": -0.577, "structure_is_from": "the Materials Project"}], "energy_above_that_mixture_meV_per_atom": 23}, "notes_on_the_results": {"notes": ["Another structure of this formula, one from Alexandria in space group P-4m2, lies 5 meV per atom above the crystal, which counts as a tie, and has nearly the same volume.", "No moments survive from a start with parallel spins."]}, "run_times": {"relaxation_and_ground_state": ["The learned potential PET-MAD, first guess at the structure, which DFT may not use (10 atoms): 10 s on 4 vCPUs (Intel Xeon).", "r²SCAN single point, 4 runs (10 atoms): from 14 s (144 k-points, light settings) to 30 s (384 k-points) on 4 vCPUs (AMD EPYC), summing to 87 s.", "r²SCAN relaxation, 2 runs (10 atoms, 5 steps): 10 s (196 k-points) and 18 s (384 k-points) on 16 vCPUs (AMD EPYC).", "r²SCAN single point with band energies (10 atoms, 196 k-points, bands at 121 k-points): 19 s on 16 vCPUs (AMD EPYC).", "Together these used 19 vCPU-minutes."]}}